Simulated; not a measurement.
{"material": "Zn0.67Mg0.33O with Hf on 4.17% of the cation sites and compensating vacancies on 4.17% of the cation sites, stress-free", "series": ["Zn0.67Mg0.33O with 2 X on cation sites and 2 cation vacancies, in a cell of 48 formula units, stress-free: the element X changes", "Zn0.67Mg0.33O with n Hf on cation sites and n cation vacancies, in a cell of 48 formula units, stress-free: the number n changes"], "method": "Plane-wave PAW DFT in our DFT code, with static nuclei, in a neutral periodic cell of 48 formula units, Zn28Mg16Hf2O48. Structures were searched with the learned potential PET-MAD, which also proposed the steps, and relaxed on r²SCAN+rVV10's forces at the k-point (¼, ¼, ¼). Values in r²SCAN, PBEsol and LDA are each relaxed again in that functional, on its own lattice, and HSE06's are single points on the r²SCAN+rVV10 structures. Energies, gaps and charges are taken on four k-points that include Γ, after a search for lower electronic states, which also tries spin in the main method, and in the others if the gap is narrow. A gap is between the last filled and the first empty level there, a defect's included. The smooth cutoff is centred at 570 eV, or 510 eV in HSE06. The cell's size and c/a are free, and it keeps its hexagonal or cubic shape. The cations are in one fixed quasi-random arrangement. Coordinations are Hoppe's effective ones, with their weighted bond lengths. PET-MAD tried each compensating vacancy or guest anion on each site in turn, separately in each stress-free phase. The layered structure is the wurtzite's own cell, relaxed with each column's mean buckling held at zero, so it needn't be a minimum. Rock salt and zinc blende have a quasi-random arrangement of their own. Two cells' levels are lined up by the mean electrostatic potential at their O atoms. There is no vibrational, surface or interface energy.", "known_errors": ["The checks against measurements give mean differences, for r²SCAN+rVV10 unless another method is named. Our marks were set beforehand. A value's is in brackets, and changes between compositions or stresses have to be within 50% of their size, with 80% going the right way.", "The lattice constant a, against AlScN and GaScN films: 0.8% off on 13 values (mark 1%); the changes are 31% off; 9 of 9 go the right way. This met our marks.", "The ratio c/a, against AlScN, AlBN, GaScN and ZnMgO films: 0.9% off on 20 values (mark 1.5%); the changes are 33% off; 12 of 12 go the right way. This met our marks.", "The HSE06 gap, against AlScN, AlBN, AlYN and ZnMgO films: 12% off on 13 values (mark 10%); the changes are 39% off; 7 of 8 go the right way. This missed our marks.", "The dopant's share past which rock salt is lower than wurtzite, against where it first appears in films: 33% off on 4 values (mark 25%). This missed our marks. It's 49% against 35 to 40% in AlScN, 37% against 58% in ZnMgO, and 19% against 30% in AlCrN.", "Other dopants weren't checked, nor the effects of vacancies or strain.", "VASP's r²SCAN+rVV10 differs by 1% on 7 energies (of 339 meV per formula unit on average).", "In undoped crystals, on 33 energies (of 350 meV per formula unit on average), the differences from the RPA are 3% for r²SCAN+rVV10, 5% for r²SCAN, 9% for PBEsol, 6% for LDA and 4% for HSE06.", "A doped cell's stress-free phases are searched twice, the second time harder. So a lower form may remain.", "Another quasi-random arrangement of the dopants changed 36 energies between phases by 5% on average, and 27 meV per formula unit at most."], "energy_over_the_wurtzite_phase_meV_per_formula_unit": {"layered hexagonal (held flat)": {"r²SCAN+rVV10": 11.5, "r²SCAN": 19.8, "PBEsol": 22.0, "LDA": 17.8, "HSE06": 28.7, "methods_agree_on_the_sign": "yes"}, "rock salt": {"r²SCAN+rVV10": -38.7, "r²SCAN": 6.4, "PBEsol": 12.8, "LDA": -12.3, "HSE06": 51.2, "methods_agree_on_the_sign": "no"}, "zinc blende": {"r²SCAN+rVV10": 36.1, "r²SCAN": 36.4, "PBEsol": 33.8, "LDA": 32.9, "HSE06": 41.0, "methods_agree_on_the_sign": "yes"}}, "lowest_of_these": {"r²SCAN+rVV10": "rock salt", "r²SCAN": "wurtzite", "PBEsol": "wurtzite", "LDA": "rock salt", "HSE06": "wurtzite"}, "changes": {"from": "ZnO with Mg on 33.3% of the cation sites, stress-free", "the layered hexagonal (held flat) phase's energy over the wurtzite phase's, in meV per formula unit": {"r²SCAN+rVV10": -30.7, "r²SCAN": -33.9, "PBEsol": -33.3, "LDA": -32.1, "HSE06": -38.7, "methods_agree_on_the_sign": "yes"}, "the rock salt phase's energy over the wurtzite phase's, in meV per formula unit": {"r²SCAN+rVV10": -54.2, "r²SCAN": -58.6, "PBEsol": -60.1, "LDA": -63.1, "HSE06": -65.4, "methods_agree_on_the_sign": "yes"}, "the zinc blende phase's energy over the wurtzite phase's, in meV per formula unit": {"r²SCAN+rVV10": 7.7, "r²SCAN": 7.6, "PBEsol": 9.2, "LDA": 9.1, "HSE06": 7.4, "methods_agree_on_the_sign": "yes"}, "the wurtzite phase's gap, in eV": {"r²SCAN+rVV10": 0.05, "r²SCAN": 0.02, "PBEsol": 0.03, "LDA": 0.06, "HSE06": -0.06, "methods_agree_on_the_sign": "no"}, "the wurtzite phase's last filled and first empty levels, in eV": {"HSE06": [0.2, 0.14]}}, "phases": {"wurtzite": {"search": "PET-MAD relaxed 171 starts, of which 166 kept this phase, and r²SCAN+rVV10 refined 6.", "r²SCAN+rVV10": {"a_A": 3.293, "c_A": 4.978, "c_over_a": 1.512, "mean_u": 0.4108, "least_and_most_buckling_of_a_column_A": [-0.09, 0.52], "volume_per_cation_site_A3": 23.38, "by_element": {"Zn": {"coordination": 4.0, "bond_A": 1.97, "bader_charge_e": 1.28}, "Mg": {"coordination": 4.0, "bond_A": 1.972, "bader_charge_e": 1.74}, "Hf": {"coordination": 4.7, "bond_A": 2.023, "bader_charge_e": 2.61}, "O": {"coordination": 3.9, "bond_A": 1.974, "bader_charge_e": -1.43}}}, "r²SCAN": {"a_A": 3.297, "c_A": 5.02}, "PBEsol": {"a_A": 3.295, "c_A": 5.023}, "LDA": {"a_A": 3.256, "c_A": 4.953}, "gap_eV": {"r²SCAN+rVV10": 2.08, "r²SCAN": 2.09, "PBEsol": 1.51, "LDA": 1.65, "HSE06": 3.28}, "lowest_sites_found": [{"what": "cation vacancy", "bonded_sites": ["O", "O", "O", "O"], "nearest_dopant_A": 3.1, "nearest_vacancy_A": 3.1}, {"what": "cation vacancy", "bonded_sites": ["O", "O", "O", "O"], "nearest_dopant_A": 3.3, "nearest_vacancy_A": 3.1}]}, "layered hexagonal (held flat)": {"r²SCAN+rVV10": {"a_A": 3.448, "c_A": 4.368, "c_over_a": 1.267, "mean_u": 0.5, "least_and_most_buckling_of_a_column_A": [0.0, 0.0], "volume_per_cation_site_A3": 22.48, "by_element": {"Zn": {"coordination": 4.5, "bond_A": 2.03, "bader_charge_e": 1.3}, "Mg": {"coordination": 4.6, "bond_A": 2.022, "bader_charge_e": 1.74}, "Hf": {"coordination": 4.7, "bond_A": 2.012, "bader_charge_e": 2.6}, "O": {"coordination": 4.4, "bond_A": 2.027, "bader_charge_e": -1.45}}}, "r²SCAN": {"a_A": 3.456, "c_A": 4.384}, "PBEsol": {"a_A": 3.453, "c_A": 4.394}, "LDA": {"a_A": 3.414, "c_A": 4.332}, "gap_eV": {"r²SCAN+rVV10": 2.03, "r²SCAN": 2.08, "PBEsol": 1.51, "LDA": 1.61, "HSE06": 3.28}, "last_filled_and_first_empty_levels'_shifts_from_the_wurtzite_phase_eV": {"HSE06": [0.08, 0.07]}}, "rock salt": {"search": "PET-MAD relaxed 171 starts, of which 171 kept this phase, and r²SCAN+rVV10 refined 18.", "r²SCAN+rVV10": {"a_A": 4.252, "volume_per_cation_site_A3": 19.22, "by_element": {"Zn": {"coordination": 5.7, "bond_A": 2.112, "bader_charge_e": 1.32}, "Mg": {"coordination": 5.9, "bond_A": 2.105, "bader_charge_e": 1.75}, "Hf": {"coordination": 5.8, "bond_A": 2.088, "bader_charge_e": 2.65}, "O": {"coordination": 5.6, "bond_A": 2.11, "bader_charge_e": -1.46}}}, "r²SCAN": {"a_A": 4.264}, "PBEsol": {"a_A": 4.265}, "LDA": {"a_A": 4.213}, "gap_eV": {"r²SCAN+rVV10": 2.53, "r²SCAN": 2.52, "PBEsol": 1.82, "LDA": 2.05, "HSE06": 3.72}, "last_filled_and_first_empty_levels'_shifts_from_the_wurtzite_phase_eV": {"HSE06": [0.21, 0.64]}, "lowest_sites_found": [{"what": "cation vacancy", "bonded_sites": ["O", "O", "O", "O", "O", "O"], "nearest_dopant_A": 3.0, "nearest_vacancy_A": 3.0}, {"what": "cation vacancy", "bonded_sites": ["O", "O", "O", "O", "O", "O"], "nearest_dopant_A": 3.0, "nearest_vacancy_A": 3.0}]}, "zinc blende": {"search": "PET-MAD relaxed 171 starts, of which 171 kept this phase, and r²SCAN+rVV10 refined 7.", "r²SCAN+rVV10": {"a_A": 4.54, "volume_per_cation_site_A3": 23.39, "by_element": {"Zn": {"coordination": 3.9, "bond_A": 1.968, "bader_charge_e": 1.26}, "Mg": {"coordination": 3.9, "bond_A": 1.955, "bader_charge_e": 1.73}, "Hf": {"coordination": 4.4, "bond_A": 2.017, "bader_charge_e": 2.62}, "O": {"coordination": 3.8, "bond_A": 1.966, "bader_charge_e": -1.42}}}, "r²SCAN": {"a_A": 4.553}, "PBEsol": {"a_A": 4.552}, "LDA": {"a_A": 4.496}, "gap_eV": {"r²SCAN+rVV10": 1.67, "r²SCAN": 1.68, "PBEsol": 1.13, "LDA": 1.24, "HSE06": 2.86}, "last_filled_and_first_empty_levels'_shifts_from_the_wurtzite_phase_eV": {"HSE06": [0.26, -0.16]}, "lowest_sites_found": [{"what": "cation vacancy", "bonded_sites": ["O", "O", "O", "O"], "nearest_dopant_A": 3.2, "nearest_vacancy_A": 3.2}, {"what": "cation vacancy", "bonded_sites": ["O", "O", "O", "O"], "nearest_dopant_A": 3.2, "nearest_vacancy_A": 3.2}]}}, "r²SCAN+rVV10_structure_of_the_wurtzite_phase": {"cell_A": [[9.879, 0.0, 0.0], [0.0, 11.408, 0.0], [0.0, 0.0, 9.956]], "fractional_positions": {"Zn": "0.9997 0.9992 0.0042; 0.1731 0.2462 0.0014; 0.0023 0.1642 0.2493; 0.0012 0.9950 0.4985; 0.1648 0.2539 0.5024; 0.0084 0.1632 0.7593; 0.1797 0.4152 0.7533; 0.1689 0.9167 0.2567; 0.1689 0.9230 0.7480; 0.3342 0.1677 0.2603; 0.5018 0.4179 0.2531; 0.4996 0.2513 0.5046; 0.3372 0.5031 0.0082; 0.4936 0.7506 0.0035; 0.5014 0.9185 0.2517; 0.4970 0.7502 0.5006; 0.4979 0.9159 0.7549; 0.8322 0.2535 0.0082; 0.6660 0.1674 0.2521; 0.6636 0.9961 0.5068; 0.8333 0.2330 0.4975; 0.6649 0.1662 0.7588; 0.6692 0.4966 0.0093; 0.8290 0.9189 0.2572; 0.6542 0.5091 0.4952; 0.8371 0.7461 0.5195; 0.6607 0.6744 0.7582; 0.8360 0.9193 0.7490", "Mg": "0.1679 0.4118 0.2497; 0.9998 0.4974 0.9636; 0.1596 0.7490 0.9419; 0.1532 0.7452 0.5229; 0.3313 0.0001 0.0043; 0.4991 0.2514 0.0047; 0.3329 0.9971 0.5023; 0.3374 0.1677 0.7494; 0.4994 0.4197 0.7567; 0.3350 0.6710 0.2583; 0.3253 0.4977 0.4980; 0.3365 0.6639 0.7457; 0.6677 0.0007 0.0002; 0.8406 0.4160 0.2843; 0.8319 0.7520 0.9728; 0.6640 0.6697 0.2470", "Hf": "0.0003 0.6694 0.2194; 0.8423 0.4213 0.7071", "O": "0.9992 0.9962 0.2044; 0.1686 0.2452 0.1993; 0.0020 0.1622 0.4492; 0.1739 0.4089 0.4415; 0.0004 0.0029 0.6976; 0.1691 0.2488 0.7038; 0.9985 0.1689 0.9569; 0.1747 0.4138 0.9596; 0.9965 0.4944 0.1963; 0.1744 0.7525 0.1925; 0.9939 0.6913 0.4191; 0.1682 0.9112 0.4557; 0.0087 0.4960 0.7497; 0.1746 0.7557 0.7218; 0.9983 0.6656 0.0008; 0.1656 0.9214 0.9497; 0.3333 0.0016 0.2031; 0.4996 0.2516 0.2018; 0.3351 0.1641 0.4587; 0.4977 0.4173 0.4528; 0.3374 0.0035 0.6991; 0.5045 0.2548 0.7055; 0.3387 0.1647 0.9470; 0.5022 0.4172 0.9536; 0.3348 0.5044 0.2078; 0.4983 0.7515 0.2030; 0.3254 0.6680 0.4575; 0.4990 0.9161 0.4500; 0.3388 0.4991 0.6956; 0.4983 0.7519 0.6988; 0.3341 0.6645 0.9445; 0.4994 0.9175 0.9542; 0.6666 0.0022 0.1979; 0.8347 0.2552 0.2095; 0.6625 0.1629 0.4517; 0.8221 0.4098 0.4896; 0.6648 0.0026 0.7059; 0.8382 0.2445 0.7028; 0.6668 0.1688 0.9566; 0.8235 0.4123 0.9245; 0.6776 0.4987 0.2111; 0.8254 0.7553 0.1864; 0.6676 0.6712 0.4456; 0.8299 0.9153 0.4546; 0.6632 0.5070 0.7018; 0.8252 0.7532 0.7148; 0.6622 0.6635 0.9586; 0.8334 0.9210 0.9491"}}, "run_times": ["one phase's search with PET-MAD, and its r²SCAN+rVV10 relaxations in our DFT code, 6 runs (94 atoms): 400 to 1,343 s each on 8 vCPUs (AMD EPYC, AMD EPYC 9755, Intel Xeon).", "one route's r²SCAN+rVV10 relaxations and elastic bands in our DFT code, with starts and steps from PET-MAD (94 atoms): 713 s on 8 vCPUs (AMD EPYC 9755).", "r²SCAN+rVV10 single points in our DFT code, with a search for lower electronic states and Bader charges (94 atoms): 839 s on 8 vCPUs (AMD EPYC 9755).", "the phases, bands and saddle relaxed again in r²SCAN, in our DFT code, with steps from PET-MAD (94 atoms): 899 s on 8 vCPUs (AMD EPYC 9755).", "r²SCAN single points in our DFT code, with a search for lower electronic states (94 atoms): 497 s on 8 vCPUs (AMD EPYC 9755).", "the phases, bands and saddle relaxed again in PBEsol, in our DFT code, with steps from PET-MAD (94 atoms): 643 s on 8 vCPUs (AMD EPYC 9755).", "PBEsol single points in our DFT code, with a search for lower electronic states (94 atoms): 132 s on 8 vCPUs (AMD EPYC 9755).", "the phases, bands and saddle relaxed again in LDA, in our DFT code, with steps from PET-MAD (94 atoms): 549 s on 8 vCPUs (AMD EPYC 9755).", "LDA single points in our DFT code, with a search for lower electronic states (94 atoms): 99 s on 8 vCPUs (AMD EPYC 9755).", "HSE06 single points in our DFT code, with a search for lower electronic states (94 atoms): 43 s on one H100."]}